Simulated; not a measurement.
{"formula": "ZrRh", "space_group": "Pm-3m", "property": "Bader charges", "method": {"name": "r²SCAN, with Bader's analysis of the density", "program": "our DFT code", "known_error": "In our tests on over 100 crystals, our DFT code's and VASP's mean charges of an element differed by 0.01 e in the median, and by about 0.3 e at most, in perchlorates, where our DFT code's match a calculation with all the electrons."}, "notes": ["A Bader charge is not an oxidation state: in a salt it's usually smaller, and in an alloy it also counts how the atoms share the space.", "Our own script averages the atoms' charges, and gives any maximum of the density on a bond between two like atoms of a non-metal or metalloid to those atoms.", "Electrons between the atoms, as in an electride, count as an atom's unless the density has a maximum there.", "The remaining notes are on the crystal's structure and ground state.", "A real form can lie above another if it is made at high pressure or temperature. DFT can also misrank two forms, as r²SCAN puts rutile above anatase, and hcp Co above bcc."], "caution": "The crystal's structure or ground state is in some doubt; see the notes after the results.", "structure": {"cell": {"a": 3.281}, "sites": [["Zr", "1a", 0, 0, 0], ["Rh", "1b", 0.5, 0.5, 0.5]], "relaxed_in": "r²SCAN", "starting_structure": "a calculated one from the Materials Project"}, "values": {"mean_charges_e": {"Zr": 1.58, "Rh": -1.58}, "mean_basin_volumes_Å3": {"Zr": 13.6, "Rh": 21.8}}, "ground_state": {"method": "r²SCAN", "program": "our DFT code", "energy_above_hull_meV_per_atom": 77, "magnetic_order": "none"}, "notes_on_the_results": {"notes": ["The remaining notes are on the crystal's structure and ground state.", "The crystal lies 77 meV per atom above another structure of this formula, one from the Materials Project in space group Pnma."]}, "run_times": {"this_property": ["Our DFT code, r²SCAN single point with Bader charges (2 atoms, 5,488 k-points): 4 s on 4 vCPUs (AMD EPYC)."]}}